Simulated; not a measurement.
{"property": "binding of a point defect to a dislocation", "host": "SiC", "host_structure": "zinc-blende", "dislocation": "perfect screw dislocation", "burgers_vector": "1/2⟨110⟩, 3.08 Å long", "line": "⟨110⟩", "form": "glide set, reconstructed with a double period, which in r²SCAN lies 0.05 eV/Å above the lowest form found", "defect": "C in place of Si", "series": ["Substitutes for Si, and its vacancy, at the perfect screw dislocation (glide set) in 3C-SiC, by defect", "C in place of Si at the dislocations of 3C-SiC, by dislocation"], "definition": "The defect's energy in the perfect crystal less that at its best place found at the core, each over the same cell without it, so that a positive value means attraction. The defect is defined by the atoms added and removed, and may take any shape. The main value has the Fermi level at the middle of each method's own gap, and on each side the charge that HSE06 makes stable there, among those found. The cores' own bands keep their filling.", "cell": "A periodic cell of 576 atoms, 12.3 Å long along the line, has two straight dislocations of opposite sign. Each lies 15 Å from the nearest other, and the cell was strained to cancel its mean stress, except along the line. They were begun undissociated, and the cell is too small for widely split partials. One dislocation takes the defect.", "method": "Plane-wave PAW DFT in our DFT code, at 0 K, with no vibrations or spin–orbit coupling. Every run has a cutoff of 330 eV (the middle of its fade, and below the program's default for many elements) and Gaussian smearing of 0.01 eV. r²SCAN relaxed the structures, at its own lattice. The values in HSE06 and a dielectric-dependent r²SCAN hybrid (15.3% exact exchange, which is 1/ε∞ in r²SCAN) are single points on those. Each supercell's energy follows our DFT code's search for lower electronic states, magnetic ones included. The reference is a perfect supercell of 576 atoms with the same length along the line. Forces are under 0.02 eV/Å, at the k-point (¼, ¼, ¼). Charged cells have Kumagai and Oba's correction, with r²SCAN's static permittivity (a mean of 9.8), and the two cells are aligned by the potential at the atoms farthest from the cores. A charge counts only where our own test finds its carriers bound to the defect, and not spread through the cell or along a core. A carrier that only a hybrid's own relaxation would trap is missed.", "search": "At the core the learned potential PET-MAD made 62 relaxations, from unlike sites and from random leaps. At each charge of the main search another learned potential relaxed 40 starts. DFT relaxed 18 structures: the lowest of those and some sites picked for their strain or bonding, and at other charges its own lowest and some with a bond opened. The perfect crystal was searched likewise, with 6 in DFT.", "known_errors": "This kind of calculation missed its small check against measurements. In Si, r²SCAN binds neutral O 44% and neutral B 90% more strongly than measured, and neutral Au 53% more weakly, though measurements average over sites. A weaker check of sites, mostly against images of nitride alloys, passed with 9 of 10: in eight cases in GaN, AlN and diamond (four from one experiment) r²SCAN puts the solute on the observed side of the core, as its size alone would, and in GaN it picks the dislocation that gathers more Al, but not the one that gathers more Mg. Binding energies in other hosts, and the charge levels, are unchecked. In 15 repeats, a cell with 1.8 times the atoms changed r²SCAN's binding by 0.025 eV (3%) on average, and by up to 0.08 eV (20%) for a charged dopant in GaAs. In 5, a longer line changed it by 0.016 eV (1%) on average. In 29 random cases, two searches from different seeds, one twice as wide and neither with exchanges of atoms, gave main values within 0.05 eV in 25. For a vacancy and an interstitial in SiC they differed by 0.6 and 0.7 eV (19 and 66%). In 6 cases the energy at some charge differed by over 0.1 eV, so the other charges and the levels are less sure. On 67 bindings in 14 semiconductors, r²SCAN in VASP differed by 0.024 eV (2%) on average, and at most by 0.18 eV (43%), for Cu in InP. That leaves out five in which VASP ended in another spin state, and those in which it gave no value. In 58 tests of r²SCAN, PBEsol and RPBE on small cells, these settings gave forces within 0.5% of those at 600 eV with the default cores.", "charge": {"at_the_core": 1, "in_the_perfect_crystal": 0}, "binding_energy_eV": {"r²SCAN": 1.74, "HSE06": 1.59, "dielectric-dependent r²SCAN hybrid": 1.86}, "agreement": "All find attraction. They span 0.27 eV, or 16% of their mean size.", "by_charge": {"+2": {"r²SCAN at the core": "3 C at 1.40–1.57 Å, 0.0 μB", "r²SCAN in the perfect crystal": "leaves holes in a band"}, "+1": {"r²SCAN at the core": "3 C at 1.40–1.57 Å, 1.0 μB", "r²SCAN in the perfect crystal": "not calculated"}, "0": {"r²SCAN at the core": "3 C at 1.40–1.57 Å, 0.0 μB", "r²SCAN in the perfect crystal": "4 C at 1.68 Å, 0.0 μB", "binding_eV": {"r²SCAN": 1.44, "HSE06": 1.15}}, "−1": {"r²SCAN at the core": "2 C + 1 Si at 1.40–2.01 Å, 1.0 μB, but not stable while the clean core is neutral, so the core itself may hold these carriers", "r²SCAN in the perfect crystal": "not calculated"}, "−2": {"r²SCAN at the core": "2 C + 1 Si at 1.38–1.94 Å, 0.0 μB, but not stable while the clean core is neutral, so the core itself may hold these carriers", "r²SCAN in the perfect crystal": "leaves electrons in a band"}}, "charge_levels": {"about": "Transitions between the charges that count, in eV above the perfect crystal's valence edge, so with no shallow, hydrogen-like ones. HSE06 has only the charges that r²SCAN makes stable, or nearly so, in or near its gap, at the core or in the crystal. The core's are given only within the window in which the clean core stays neutral, as judged by the clean array's bands and by opening a bond to trap two carriers.", "r²SCAN": {"crystal's_gap": 1.72, "in_the_perfect_crystal": "none found", "window": [0.28, 1.72], "at_the_core": {"+2/+1": 0.45, "+1/0": 1.16}, "binding_eV_with_the_Fermi_level_at_the_window's_ends": [2.48, 1.44]}, "HSE06": {"crystal's_gap": 2.23, "in_the_perfect_crystal": "none found", "window": [0.49, 2.23], "at_the_core": {"+2/+1": 0.85, "+1/0": 1.55}, "binding_eV_with_the_Fermi_level_at_the_window's_ends": [2.58, 1.15]}}, "by_place": {"about": "r²SCAN's binding at each unlike place that it relaxed, with the charge 0 there and in the perfect crystal.", "columns": ["x from the core's middle (Å)", "y", "the clean site's volume (% over the crystal's)", "nearest atoms", "binding (eV)"], "rows": [[-0.9, 0.6, 18.1, "3 C at 1.40–1.57 Å", 1.44], [-0.9, 0.6, 17.9, "3 C at 1.40–1.57 Å", 1.43], [2.1, 0.4, 0.5, "4 C at 1.57–1.89 Å", 0.44], [-3.4, 0.5, -2.3, "4 C at 1.61–1.77 Å", 0.22], [7.6, -7.1, 0.3, "4 C at 1.68–1.69 Å", -0.04, "between the dislocations"]]}, "structures_in_r²SCAN": {"about": "Of the main states. Atoms are given in Å from the guest, with z along the line, and at the core y normal to {111}. The crystal's nearest neighbours are 1.89 Å apart. A Löwdin charge depends on its basis, and suits only a comparison of the two places.", "clean_core": {"period_ang": 6.16, "in_6.16_ang_of_line": {"rings_of_3_4_5_or_7_atoms": {"5": 4, "7": 8}, "atoms_without_their_four_usual_neighbours": {"C bonded to 1 C and 3 Si": 2, "Si bonded to 3 C and 1 Si": 2}}, "shortest_and_longest_bonds_ang": {"Si–C": [1.82, 2.04], "C–C": [1.68, 1.68], "Si–Si": [2.52, 2.52]}, "least_and_greatest_bond_angle_deg": [89, 128]}, "at_the_core": {"ang_from_the_core's_middle": 1.1, "clean_site's_Voronoi_volume_percent_over_the_crystal's": 18.1, "clean_site's_neighbours": {"C": 3, "Si": 1}, "electron's_potential_energy_at_the_clean_site_over_the_far_atoms'_eV": 0.23, "nearest_atoms": "3 C at 1.40–1.57 Å", "ang_off_its_site": 0.28, "host_atoms_that_moved_over_0.3_bonds": 2, "Lowdin_charge_e": 0.1, "moment_added_to_the_cell_muB": 1.0, "guest's_Hirshfeld_moment_muB": 0.03, "charge_correction_eV": 0.1, "atoms": ["C 0.00 0.00 0.00", "C 1.15 -0.79 -0.05", "C -1.39 -0.65 0.29", "C 0.11 1.55 -0.21", "Si -2.47 -0.09 -1.25", "Si -0.77 2.34 1.37", "Si 2.93 -0.19 0.31", "Si 1.21 -2.68 -0.30", "Si -0.78 2.36 -1.71", "Si 1.93 2.25 -0.65", "Si -2.44 -0.10 1.80", "Si -1.42 -2.60 0.72", "Si 0.01 -0.03 -3.16", "C -1.57 -0.76 -2.72", "C 0.14 1.76 2.89"]}, "in_the_perfect_crystal": {"nearest_atoms": "4 C at 1.68 Å", "ang_off_its_site": 0.0, "host_atoms_that_moved_over_0.3_bonds": 0, "Lowdin_charge_e": 0.11, "moment_added_to_the_cell_muB": 0.0, "relaxation_volume_from_the_cell's_pressure_ang3": -9.7, "atoms": ["C 0.00 0.00 0.00", "C 0.00 1.68 0.00", "C -1.58 -0.56 0.00", "C 0.79 -0.56 1.37", "C 0.79 -0.56 -1.37", "Si -0.88 2.46 1.52", "Si -0.88 2.46 -1.52", "Si -2.61 0.01 1.52", "Si -2.61 0.01 -1.52", "Si 1.76 2.46 0.00", "Si -1.73 -2.48 0.00", "Si 2.63 0.01 1.50", "Si 2.63 0.01 -1.50", "Si 0.87 -2.48 1.50", "Si 0.87 -2.48 -1.50", "Si -0.01 0.01 3.03", "Si -0.01 0.01 -3.03"]}}, "run_times": ["r²SCAN relaxation of the host alone in the dipole's cell, with a search for lower electronic states, in our DFT code (576 atoms): 334 s on 16 vCPUs (AMD EPYC).", "a search of a defect's sites and shapes, with the learned potential PET-MAD, 2 runs (576 atoms): 166 to 195 s each on 16 vCPUs (AMD EPYC, Intel Xeon).", "r²SCAN relaxation of the defect in the dipole's cell, with a search for lower electronic states, in our DFT code, 18 runs (576 atoms): 17 to 57 s each on one H100.", "relaxations with a learned potential, and not DFT, 8 runs (576 atoms): 4 to 14 s each on one shared H100.", "r²SCAN relaxation of the host after the guest has left, in the dipole's cell, with a search for lower electronic states, in our DFT code, 7 runs (576 atoms): 19 to 23 s each on one H100.", "HSE06 single point of the defect in the dipole's cell, with a search for lower electronic states, in our DFT code, 3 runs (576 atoms): 29 to 31 s each on one H100.", "HSE06 single point of the host alone in the dipole's cell, with a search for lower electronic states, in our DFT code (576 atoms): 31 s on one H100.", "r²SCAN relaxation of carriers that the clean core traps, in the dipole's cell, with a search for lower electronic states, in our DFT code, 4 runs (576 atoms): 308 to 1,838 s each on 16 vCPUs (AMD EPYC).", "HSE06 single point of carriers that the clean core traps, in the dipole's cell, with a search for lower electronic states, in our DFT code (576 atoms): 28 s on one H200.", "HSE06 single point of carriers that the clean core traps, in the dipole's cell, with a search for lower electronic states, in our DFT code (576 atoms): 31 s on one H100.", "dielectric-dependent r²SCAN hybrid single point of the defect in the dipole's cell, with a search for lower electronic states, in our DFT code (576 atoms): 43 s on one H100.", "dielectric-dependent r²SCAN hybrid single point of the host alone in the dipole's cell, with a search for lower electronic states, in our DFT code (576 atoms): 40 s on one H200.", "r²SCAN relaxation of the host alone in the perfect supercell, with a search for lower electronic states, in our DFT code (576 atoms): 245 s on 16 vCPUs (AMD EPYC).", "r²SCAN relaxation of the defect in the perfect supercell, with a search for lower electronic states, in our DFT code, 6 runs (576 atoms): 17 to 28 s each on one H100.", "HSE06 single point of the defect in the perfect supercell, with a search for lower electronic states, in our DFT code (576 atoms): 29 s on one H100.", "HSE06 single point of the host alone in the perfect supercell, with a search for lower electronic states, in our DFT code (576 atoms): 29 s on one H200.", "dielectric-dependent r²SCAN hybrid single point of the defect in the perfect supercell, with a search for lower electronic states, in our DFT code (576 atoms): 39 s on one H100.", "dielectric-dependent r²SCAN hybrid single point of the host alone in the perfect supercell, with a search for lower electronic states, in our DFT code (576 atoms): 36 s on one H200."]}